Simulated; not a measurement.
{"material": "bilayer TaOsSe₄", "family": "van der Waals bilayers", "design": {"layer": "TaOsSe4"}, "joint": "bilayer TaOsSe₄", "method": "Two layers in vacuum, at 0 K, with their atoms and lattice relaxed in r²SCAN+rVV10 (PAW, 500 eV, and 700 eV for the lattice). They are also pressed up to 1.2 Å closer and relaxed again, and the lower minimum is kept. Stiffnesses are those between the layers' centres of mass, with each plane of atoms free to move as a whole, and that for shear is the mean of two directions. The parted layers keep the joint's lattice. Where a crystal has two unlike gaps that alternate, only one is calculated. Band gaps are found on a k-mesh, where any spin–orbit shift is r²SCAN's, and any shift to HSE06 is interpolated from a mesh that may be coarser. Energies and forces have no spin–orbit coupling or dipole correction. No other stacking, magnetic order or charge-density wave is sought.", "check_against_measurements": {"summary": "Against the shear modes of few-layer graphene, hBN and 18 stacks of chalcogenides, measured by Raman scattering or pump and probe, the mean shear stiffness was 38% off in a change between two of them, and it met the check's bar only without Bi₂Te₃ (Zhao et al., 2014), which had been set aside beforehand. It was too low in every case, and by 26 to 62% in the tellurides, among them MnBi₂Te₄ (Bartram et al., 2022), the only magnet or ternary, and one crystal's softer direction was threefold off (Froehlicher et al., 2017). Against breathing modes the normal stiffness was too low in 17 of 20 crystals, and most of its error is from Bi₂Te₃ and MnBi₂Te₄, whose measurements others contradict. The gap was 0.15 Å wider on average than 26 bulk crystals' (Crystallography Open Database), or 0.08 Å without the four whose outermost atoms are pnictogens. The work of separation missed its bar, and at 0.19 J/m² off in a change did no better than predicting none.", "properties": {"shear stiffness": {"bar": "met", "least_change_taken_as_resolved": "40%"}, "normal stiffness": {"bar": "missed, with an error in a change of 76% on all 20 crystals, against a bar of 28%, and 104% for predicting no change", "least_change_taken_as_resolved": "80%"}, "gap between the layers": {"bar": "missed, with an error in a change of 0.33 Å, against a bar of 0.15, and 0.64 for predicting no change", "least_change_taken_as_resolved": "0.35 Å"}}, "failed": {"work of separation": "an error in a change of 0.19 J/m², against a bar of 0.10 and 0.19 for predicting no change"}}, "start": "The layers began as they lie in a library's structure of the crystal, which a learned potential had relaxed. The library doesn't list that structure as measured. Their gap began at 3.17 Å. Once relaxed, they were pressed 1.2 Å closer and relaxed again, which led to the same energy, within 0.002 J/m².", "spins": "The calculation has no spin polarisation.", "k_mesh": [15, 5], "values": {"normal_stiffness_GPa_per_nm": 58.0, "breathing_mode_per_cm": 24.2, "breathing_mode_share_of_rigid_motion": 1.0, "shear_stiffness_GPa_per_nm": 19.6, "shear_modes_per_cm": [7.4, 18.5], "gap_between_outermost_nuclei_angstrom": 2.699, "nearest_atoms": "Se–Se", "nearest_distance_angstrom": 3.6, "work_of_separation_J_per_m2": 0.354, "rigid_pull_angstrom_and_J_per_m2": [[-0.358, 0.0583], [-0.178, 0.012], [0.002, 0.0], [0.182, 0.0089], [0.362, 0.0301], [0.542, 0.0575], [0.722, 0.0871], [0.902, 0.1163], [1.082, 0.1437]], "one_layer_as_it_lies_in_the_joint": {"method": "r²SCAN+rVV10 without spin–orbit coupling", "band_gap_eV": 0}, "bilayer": {"method": "r²SCAN+rVV10 without spin–orbit coupling", "band_gap_eV": 0}}, "structure_before_relaxing": {"lattice_angstrom": [[3.5743, 0.0, 0.0], [0.0, 11.6831, 0.0], [0.0, 0.0, 25.92]], "symbols": ["Ta", "Se", "Se", "Se", "Os", "Ta", "Se", "Se", "Os", "Se", "Se", "Se", "Ta", "Se", "Se", "Se", "Ta", "Se", "Se", "Os", "Os", "Se", "Se", "Se"], "positions_angstrom": [[1.787, 0.545, 9.607], [1.787, 2.288, 7.796], [0.0, 1.147, 11.368], [1.787, 4.02, 10.871], [0.0, 2.812, 9.493], [0.0, 8.548, 9.54], [0.0, 10.9, 8.151], [1.787, 9.879, 10.993], [1.787, 6.282, 9.686], [0.0, 5.074, 8.318], [1.787, 7.917, 7.787], [0.0, 6.831, 11.376], [0.0, 11.139, 16.365], [1.787, 10.536, 18.126], [0.0, 7.663, 17.629], [1.787, 0.783, 14.908], [1.787, 3.135, 16.297], [0.0, 1.804, 17.75], [0.0, 9.395, 14.553], [1.787, 8.871, 16.25], [0.0, 5.401, 16.443], [0.0, 3.766, 14.544], [1.787, 6.61, 15.075], [1.787, 4.852, 18.133]], "layer": [0, 0, 0, 0, 0, 0, 0, 0, 0, 0, 0, 0, 1, 1, 1, 1, 1, 1, 1, 1, 1, 1, 1, 1]}, "structure": {"lattice_angstrom": [[3.5081, 0.0, 0.0], [0.0, 11.6847, 0.0], [0.0, 0.0, 25.92]], "symbols": ["Ta", "Se", "Se", "Se", "Os", "Ta", "Se", "Se", "Os", "Se", "Se", "Se", "Ta", "Se", "Se", "Se", "Ta", "Se", "Se", "Os", "Os", "Se", "Se", "Se"], "positions_angstrom": [[1.754, 0.537, 9.828], [1.754, 2.268, 8.025], [0.0, 1.141, 11.584], [1.754, 4.012, 11.084], [0.0, 2.811, 9.714], [0.0, 8.523, 9.782], [0.0, 10.907, 8.389], [1.754, 9.844, 11.219], [1.754, 6.251, 9.884], [0.0, 5.053, 8.49], [1.754, 7.924, 8.021], [0.0, 6.788, 11.577], [0.0, 11.147, 16.14], [1.754, 10.536, 17.897], [0.0, 7.66, 17.395], [1.754, 0.768, 14.701], [1.754, 3.155, 16.041], [0.0, 1.857, 17.507], [0.0, 9.42, 14.33], [1.754, 8.879, 16.015], [0.0, 5.432, 16.151], [0.0, 3.762, 14.283], [1.754, 6.648, 14.783], [1.754, 4.894, 17.837]], "layer": [0, 0, 0, 0, 0, 0, 0, 0, 0, 0, 0, 0, 1, 1, 1, 1, 1, 1, 1, 1, 1, 1, 1, 1]}, "run_times": ["r²SCAN+rVV10 relaxation of the lattice in the DFT code, 2 runs (24 atoms): 1,246 to 2,000 s each on 16 vCPUs (AMD EPYC, Intel Xeon).", "r²SCAN+rVV10 relaxation, 3 runs (12 to 24 atoms): 48 to 93 s each on 16 vCPUs (AMD EPYC).", "r²SCAN+rVV10 single points, 13 runs (24 atoms): 103 to 1,231 s each on 16 vCPUs (AMD EPYC, Intel Xeon).", "r²SCAN+rVV10 band edges, 2 runs (12 to 24 atoms): 31 to 290 s each on 16 vCPUs (AMD EPYC, Intel Xeon)."]}